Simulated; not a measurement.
{"material": "amorphous In₀.₆Al₀.₄O₁.₅ on GaN", "family": "amorphous insulators on GaN and silicon carbide", "design": {"channel": "GaN", "host": "In", "guest": "Al", "share": 0.4, "nitrogen": 0}, "what": "one periodic stack of amorphous In₀.₆Al₀.₄O₁.₅ and GaN(0001), with two interfaces", "formula": "Al20Ga120In30H18N120O84", "method": "Quenched from the melt with the learned potential PET-MAD, and partly relaxed in r²SCAN with the channel's inner planes held. The barriers use this stack's line-up, HSE06 edges for the channel, and dielectric-dependent PBE0 edges for the vibrating glass. The channel is two mirrored halves, whose backs are capped with hydrogen and face each other across a gap.", "check_against_measurements": {"summary": "Barriers for holes were compared with 18 photoemission values from three groups, mostly of simple oxides on GaN. A change of insulator within one group's values was 0.63 eV off, against 1.03 eV for predicting no change, but among the metal oxides alone it was hardly better than predicting no change. Barriers for electrons failed the same check (1.6 eV off, no better than no change), and oxynitrides, the interface's own dipole and the other properties are unchecked.", "properties": {"barrier for holes": {"bar": "missed, with an error in a change of 0.63 eV, where 0.5 was allowed and predicting no change gives 1.03", "least_change_taken_as_resolved": "0.65 eV"}}, "failed": {"barrier for electrons": "an error in a change of 1.63 eV, against a bar of 0.50 and 1.60 for predicting no change"}}, "known_limit": "Against 12 measured cases on GaN and SiC, ten of this method's conduction edges were within about 0.8 eV, as often high as low. MgO's was about 3 eV too low, and that of an oxide of Al and Ti 1.5 eV too high. So a change in the barrier for electrons between insulators was no better than predicting none.", "caveats": ["By our own rule, a cell is partly crystallised if its cations' strongest Bragg peak is over half a perfect crystal's. Glassy ones have 0.15 to 0.4 of it, and some lie between.", "The hybrid's gaps of these glasses can miss those of real films by about 2 eV either way. Silica's is 9.9 eV against a measured 8.9 (Afanas'ev and Stesmans, 2000), and MgO's barriers on GaN are 2.3 eV for holes and 0.1 for electrons, against a measured 1.2 and 2.8 (Supardan and colleagues, 2019)."], "quench_ps": 13.8, "partly_crystallised": false, "strongest_bragg_peak_of_the_cations": 0.323, "barriers_ev": {"electrons": -1.055, "holes": 1.802}, "r2scan_gap_at_one_k_point_ev": 1.433, "largest_force_left_ev_angstrom": 0.049, "structure_from_learned_potential": {"lattice_angstrom": [[9.567, 5.524, 0.0], [-9.567, 5.524, 0.0], [0.0, 0.0, 46.555]], "sites_fractional": [["Ga", 0.9883, 0.4919, 0.6054], ["Ga", 0.1562, 0.8276, 0.6068], ["Ga", 0.0022, 0.001, 0.6027], ["Ga", 0.1683, 0.3389, 0.6001], ["Ga", 0.3359, 0.6689, 0.6005], ["Ga", 0.3279, 0.1705, 0.6043], ["Ga", 0.5009, 0.5046, 0.6015], ["Ga", 0.6655, 0.8393, 0.6015], ["Ga", 0.4917, 0.9984, 0.603], ["Ga", 0.6581, 0.3348, 0.6036], ["Ga", 0.8363, 0.67, 0.5998], ["Ga", 0.8303, 0.1642, 0.6014], ["N", 0.1599, 0.6616, 0.5911], ["N", 0.323, 0.9986, 0.5912], ["N", 0.1664, 0.1715, 0.5882], ["N", 0.3359, 0.5028, 0.5871], ["N", 0.4996, 0.8386, 0.5873], ["N", 0.4942, 0.3336, 0.5888], ["N", 0.667, 0.6704, 0.5886], ["N", 0.8362, 0.0014, 0.588], ["N", 0.6615, 0.1677, 0.5901], ["N", 0.828, 0.4971, 0.5889], ["N", 0.0028, 0.835, 0.5877], ["N", 0.9965, 0.3333, 0.5888], ["Ga", 0.1647, 0.666, 0.5482], ["Ga", 0.3308, 0.9993, 0.5483], ["Ga", 0.167, 0.167, 0.5469], ["Ga", 0.334, 0.5004, 0.546], ["Ga", 0.5003, 0.8344, 0.5463], ["Ga", 0.499, 0.3329, 0.5471], ["Ga", 0.6666, 0.6673, 0.5467], ["Ga", 0.8345, 0.0002, 0.5467], ["Ga", 0.6656, 0.1667, 0.5476], ["Ga", 0.8329, 0.4989, 0.5471], ["Ga", 0.0017, 0.8343, 0.5467], ["Ga", 0.9994, 0.3339, 0.547], ["N", 0.0, 0.5, 0.5331], ["N", 0.1667, 0.8333, 0.5331], ["N", 0.0, 0.0, 0.5331], ["N", 0.1667, 0.3333, 0.5331], ["N", 0.3333, 0.6667, 0.5331], ["N", 0.3333, 0.1667, 0.5331], ["N", 0.5, 0.5, 0.5331], ["N", 0.6667, 0.8333, 0.5331], ["N", 0.5, 0.0, 0.5331], ["N", 0.6667, 0.3333, 0.5331], ["N", 0.8333, 0.6667, 0.5331], ["N", 0.8333, 0.1667, 0.5331], ["Ga", 0.0, 0.5, 0.4911], ["Ga", 0.1667, 0.8333, 0.4911], ["Ga", 0.0, 0.0, 0.4911], ["Ga", 0.1667, 0.3333, 0.4911], ["Ga", 0.3333, 0.6667, 0.4911], ["Ga", 0.3333, 0.1667, 0.4911], ["Ga", 0.5, 0.5, 0.4911], ["Ga", 0.6667, 0.8333, 0.4911], ["Ga", 0.5, 0.0, 0.4911], ["Ga", 0.6667, 0.3333, 0.4911], ["Ga", 0.8333, 0.6667, 0.4911], ["Ga", 0.8333, 0.1667, 0.4911], ["N", 0.1667, 0.6667, 0.4774], ["N", 0.3333, 1.0, 0.4774], ["N", 0.1667, 0.1667, 0.4774], ["N", 0.3333, 0.5, 0.4774], ["N", 0.5, 0.8333, 0.4774], ["N", 0.5, 0.3333, 0.4774], ["N", 0.6667, 0.6667, 0.4774], ["N", 0.8333, 1.0, 0.4774], ["N", 0.6667, 0.1667, 0.4774], ["N", 0.8333, 0.5, 0.4774], ["N", 0.0, 0.8333, 0.4774], ["N", 1.0, 0.3333, 0.4774], ["Ga", 0.1667, 0.6667, 0.4353], ["Ga", 0.3333, 1.0, 0.4353], ["Ga", 0.1667, 0.1667, 0.4353], ["Ga", 0.3333, 0.5, 0.4353], ["Ga", 0.5, 0.8333, 0.4353], ["Ga", 0.5, 0.3333, 0.4353], ["Ga", 0.6667, 0.6667, 0.4353], ["Ga", 0.8333, 1.0, 0.4353], ["Ga", 0.6667, 0.1667, 0.4353], ["Ga", 0.8333, 0.5, 0.4353], ["Ga", 0.0, 0.8333, 0.4353], ["Ga", 1.0, 0.3333, 0.4353], ["N", 0.0, 0.5, 0.4216], ["N", 0.1667, 0.8333, 0.4216], ["N", 0.0, 0.0, 0.4216], ["N", 0.1667, 0.3333, 0.4216], ["N", 0.3333, 0.6667, 0.4216], ["N", 0.3333, 0.1667, 0.4216], ["N", 0.5, 0.5, 0.4216], ["N", 0.6667, 0.8333, 0.4216], ["N", 0.5, 0.0, 0.4216], ["N", 0.6667, 0.3333, 0.4216], ["N", 0.8333, 0.6667, 0.4216], ["N", 0.8333, 0.1667, 0.4216], ["Ga", 0.0, 0.5, 0.3795], ["Ga", 0.1667, 0.8333, 0.3795], ["Ga", 0.0, 0.0, 0.3795], ["Ga", 0.1667, 0.3333, 0.3795], ["Ga", 0.3333, 0.6667, 0.3795], ["Ga", 0.3333, 0.1667, 0.3795], ["Ga", 0.5, 0.5, 0.3795], ["Ga", 0.6667, 0.8333, 0.3795], ["Ga", 0.5, 0.0, 0.3795], ["Ga", 0.6667, 0.3333, 0.3795], ["Ga", 0.8333, 0.6667, 0.3795], ["Ga", 0.8333, 0.1667, 0.3795], ["N", 0.1667, 0.6667, 0.3658], ["N", 0.3333, 1.0, 0.3658], ["N", 0.1667, 0.1667, 0.3658], ["N", 0.3333, 0.5, 0.3658], ["N", 0.5, 0.8333, 0.3658], ["N", 0.5, 0.3333, 0.3658], ["N", 0.6667, 0.6667, 0.3658], ["N", 0.8333, 1.0, 0.3658], ["N", 0.6667, 0.1667, 0.3658], ["N", 0.8333, 0.5, 0.3658], ["N", 0.0, 0.8333, 0.3658], ["N", 1.0, 0.3333, 0.3658], ["H", 0.3333, 1.0, 0.3439], ["H", 0.1667, 0.1667, 0.3439], ["H", 0.3333, 0.5, 0.3439], ["H", 0.5, 0.8333, 0.3439], ["H", 0.6667, 0.6667, 0.3439], ["H", 0.6667, 0.1667, 0.3439], ["H", 0.8333, 0.5, 0.3439], ["H", 0.0, 0.8333, 0.3439], ["H", 1.0, 0.3333, 0.3439], ["Ga", 0.0007, 0.4993, 0.0002], ["Ga", 0.1704, 0.8359, 0.0015], ["Ga", 0.0011, 0.0014, 0.9994], ["Ga", 0.1653, 0.3309, 0.9992], ["Ga", 0.3334, 0.6663, 0.9999], ["Ga", 0.3356, 0.1648, 0.0006], ["Ga", 0.4994, 0.4983, 0.0007], ["Ga", 0.6709, 0.8335, 1.0], ["Ga", 0.5039, 0.9999, 0.9982], ["Ga", 0.668, 0.3331, 0.0001], ["Ga", 0.8367, 0.6709, 0.0018], ["Ga", 0.8366, 0.1648, 0.9982], ["N", 0.1669, 0.6664, 0.0139], ["N", 0.3376, 0.0007, 0.0146], ["N", 0.1686, 0.1668, 0.0135], ["N", 0.3321, 0.4973, 0.0136], ["N", 0.5022, 0.8325, 0.0131], ["N", 0.5011, 0.3326, 0.014], ["N", 0.666, 0.6639, 0.0144], ["N", 0.8343, 0.0005, 0.0142], ["N", 0.6706, 0.1669, 0.0129], ["N", 0.8355, 0.5017, 0.014], ["N", 0.0035, 0.837, 0.0144], ["N", 0.0012, 0.3332, 0.0136], ["Ga", 0.1667, 0.6664, 0.0557], ["Ga", 0.3346, 0.0003, 0.0558], ["Ga", 0.1668, 0.1666, 0.0553], ["Ga", 0.3329, 0.4993, 0.0554], ["Ga", 0.5005, 0.8336, 0.055], ["Ga", 0.5003, 0.3332, 0.0557], ["Ga", 0.6663, 0.6664, 0.0559], ["Ga", 0.8334, 0.0004, 0.0555], ["Ga", 0.6674, 0.1662, 0.0549], ["Ga", 0.8337, 0.5001, 0.0557], ["Ga", 0.0007, 0.8345, 0.0559], ["Ga", 1.0, 0.3329, 0.0553], ["N", 0.0, 0.5, 0.0695], ["N", 0.1667, 0.8333, 0.0695], ["N", 0.0, 0.0, 0.0695], ["N", 0.1667, 0.3333, 0.0695], ["N", 0.3333, 0.6667, 0.0695], ["N", 0.3333, 0.1667, 0.0695], ["N", 0.5, 0.5, 0.0695], ["N", 0.6667, 0.8333, 0.0695], ["N", 0.5, 0.0, 0.0695], ["N", 0.6667, 0.3333, 0.0695], ["N", 0.8333, 0.6667, 0.0695], ["N", 0.8333, 0.1667, 0.0695], ["Ga", 0.0, 0.5, 0.1116], ["Ga", 0.1667, 0.8333, 0.1116], ["Ga", 0.0, 0.0, 0.1116], ["Ga", 0.1667, 0.3333, 0.1116], ["Ga", 0.3333, 0.6667, 0.1116], ["Ga", 0.3333, 0.1667, 0.1116], ["Ga", 0.5, 0.5, 0.1116], ["Ga", 0.6667, 0.8333, 0.1116], ["Ga", 0.5, 0.0, 0.1116], ["Ga", 0.6667, 0.3333, 0.1116], ["Ga", 0.8333, 0.6667, 0.1116], ["Ga", 0.8333, 0.1667, 0.1116], ["N", 0.1667, 0.6667, 0.1253], ["N", 0.3333, 1.0, 0.1253], ["N", 0.1667, 0.1667, 0.1253], ["N", 0.3333, 0.5, 0.1253], ["N", 0.5, 0.8333, 0.1253], ["N", 0.5, 0.3333, 0.1253], ["N", 0.6667, 0.6667, 0.1253], ["N", 0.8333, 1.0, 0.1253], ["N", 0.6667, 0.1667, 0.1253], ["N", 0.8333, 0.5, 0.1253], ["N", 0.0, 0.8333, 0.1253], ["N", 1.0, 0.3333, 0.1253], ["Ga", 0.1667, 0.6667, 0.1674], ["Ga", 0.3333, 1.0, 0.1674], ["Ga", 0.1667, 0.1667, 0.1674], ["Ga", 0.3333, 0.5, 0.1674], ["Ga", 0.5, 0.8333, 0.1674], ["Ga", 0.5, 0.3333, 0.1674], ["Ga", 0.6667, 0.6667, 0.1674], ["Ga", 0.8333, 1.0, 0.1674], ["Ga", 0.6667, 0.1667, 0.1674], ["Ga", 0.8333, 0.5, 0.1674], ["Ga", 0.0, 0.8333, 0.1674], ["Ga", 1.0, 0.3333, 0.1674], ["N", 0.0, 0.5, 0.1811], ["N", 0.1667, 0.8333, 0.1811], ["N", 0.0, 0.0, 0.1811], ["N", 0.1667, 0.3333, 0.1811], ["N", 0.3333, 0.6667, 0.1811], ["N", 0.3333, 0.1667, 0.1811], ["N", 0.5, 0.5, 0.1811], ["N", 0.6667, 0.8333, 0.1811], ["N", 0.5, 0.0, 0.1811], ["N", 0.6667, 0.3333, 0.1811], ["N", 0.8333, 0.6667, 0.1811], ["N", 0.8333, 0.1667, 0.1811], ["Ga", 0.0, 0.5, 0.2231], ["Ga", 0.1667, 0.8333, 0.2231], ["Ga", 0.0, 0.0, 0.2231], ["Ga", 0.1667, 0.3333, 0.2231], ["Ga", 0.3333, 0.6667, 0.2231], ["Ga", 0.3333, 0.1667, 0.2231], ["Ga", 0.5, 0.5, 0.2231], ["Ga", 0.6667, 0.8333, 0.2231], ["Ga", 0.5, 0.0, 0.2231], ["Ga", 0.6667, 0.3333, 0.2231], ["Ga", 0.8333, 0.6667, 0.2231], ["Ga", 0.8333, 0.1667, 0.2231], ["N", 0.1667, 0.6667, 0.2369], ["N", 0.3333, 1.0, 0.2369], ["N", 0.1667, 0.1667, 0.2369], ["N", 0.3333, 0.5, 0.2369], ["N", 0.5, 0.8333, 0.2369], ["N", 0.5, 0.3333, 0.2369], ["N", 0.6667, 0.6667, 0.2369], ["N", 0.8333, 1.0, 0.2369], ["N", 0.6667, 0.1667, 0.2369], ["N", 0.8333, 0.5, 0.2369], ["N", 0.0, 0.8333, 0.2369], ["N", 1.0, 0.3333, 0.2369], ["H", 0.3333, 1.0, 0.2588], ["H", 0.1667, 0.1667, 0.2588], ["H", 0.3333, 0.5, 0.2588], ["H", 0.5, 0.8333, 0.2588], ["H", 0.6667, 0.6667, 0.2588], ["H", 0.6667, 0.1667, 0.2588], ["H", 0.8333, 0.5, 0.2588], ["H", 0.0, 0.8333, 0.2588], ["H", 1.0, 0.3333, 0.2588], ["In", 0.3828, 0.138, 0.8264], ["In", 0.1042, 0.579, 0.813], ["Al", 0.5847, 0.3064, 0.8815], ["O", 0.8192, 0.799, 0.8549], ["O", 0.063, 0.3621, 0.8139], ["O", 0.7861, 0.0015, 0.7002], ["O", 0.4468, 0.1203, 0.7325], ["O", 0.0727, 0.7684, 0.8035], ["O", 0.7011, 0.2283, 0.6871], ["O", 0.6779, 0.3512, 0.9609], ["O", 0.8597, 0.1775, 0.9589], ["O", 0.3349, 0.2115, 0.6445], ["O", 0.2564, 0.7101, 0.7806], ["Al", 0.225, 0.8503, 0.7821], ["Al", 0.1136, 0.5414, 0.7092], ["Al", 0.5875, 0.5096, 0.8379], ["In", 0.0034, 0.8711, 0.8302], ["O", 0.9215, 0.9536, 0.7961], ["O", 0.2311, 0.5787, 0.6811], ["O", 0.4994, 0.1498, 0.8605], ["In", 0.5966, 0.5508, 0.7216], ["O", 0.3546, 0.4111, 0.6839], ["In", 0.1397, 0.2283, 0.8333], ["In", 0.0252, 0.6868, 0.938], ["In", 0.5166, 0.01, 0.8912], ["O", 0.8491, 0.6939, 0.9621], ["O", 0.1838, 0.8509, 0.9619], ["O", 0.9419, 0.9467, 0.7395], ["In", 0.4576, 0.7206, 0.8341], ["O", 0.3767, 0.9972, 0.7958], ["O", 0.3264, 0.9916, 0.9096], ["O", 0.4936, 0.4886, 0.96], ["O", 0.6989, 0.6962, 0.9138], ["O", 0.6281, 0.3517, 0.6429], ["Al", 0.9866, 0.1445, 0.9359], ["In", 0.7105, 0.7075, 0.6598], ["In", 0.3232, 0.795, 0.6661], ["O", 0.0548, 0.0042, 0.6392], ["O", 0.8362, 0.5205, 0.9147], ["O", 0.0057, 0.5151, 0.8555], ["O", 0.1904, 0.1832, 0.7938], ["In", 0.503, 0.6955, 0.9371], ["O", 0.3258, 0.6489, 0.9609], ["O", 0.979, 0.0037, 0.9607], ["O", 0.9298, 0.4601, 0.7836], ["O", 0.5066, 0.5179, 0.6424], ["In", 0.8441, 0.6604, 0.8829], ["O", 0.0701, 0.1554, 0.6867], ["O", 0.6841, 0.8586, 0.6404], ["O", 0.0727, 0.6777, 0.7045], ["O", 0.4223, 0.3465, 0.8332], ["Al", 0.9292, 0.2983, 0.7882], ["In", 0.7418, 0.4536, 0.7787], ["O", 0.9853, 0.3597, 0.7033], ["O", 0.0641, 0.7821, 0.8669], ["O", 0.5378, 0.284, 0.7885], ["O", 0.8212, 0.5513, 0.6836], ["O", 0.5295, 0.8395, 0.9059], ["O", 0.4869, 0.9998, 0.9597], ["O", 0.9273, 0.4342, 0.644], ["O", 0.2282, 0.0275, 0.6919], ["O", 0.2011, 0.5028, 0.7368], ["In", 0.9782, 0.7663, 0.7307], ["O", 0.6191, 0.8346, 0.8045], ["O", 0.9303, 0.1374, 0.8505], ["O", 0.1771, 0.8999, 0.7496], ["O", 0.4967, 0.8753, 0.6941], ["O", 0.6764, 0.5772, 0.8046], ["In", 0.7609, 0.024, 0.8229], ["In", 0.8138, 0.3141, 0.9353], ["In", 0.7315, 0.7673, 0.7802], ["In", 0.1453, 0.9917, 0.8939], ["O", 0.3377, 0.1513, 0.9607], ["O", 0.6845, 0.8158, 0.9612], ["Al", 0.0428, 0.0868, 0.7667], ["In", 0.002, 0.2947, 0.6624], ["In", 0.2272, 0.3374, 0.7201], ["O", 0.1422, 0.1603, 0.9136], ["O", 0.9698, 0.2062, 0.7607], ["O", 0.6079, 0.9348, 0.8556], ["Al", 0.1397, 0.6731, 0.8718], ["O", 0.5786, 0.7427, 0.748], ["O", 0.9892, 0.3104, 0.9133], ["O", 0.1957, 0.1592, 0.7409], ["O", 0.1497, 0.6445, 0.9083], ["O", 0.3801, 0.6749, 0.6382], ["O", 0.5132, 0.5929, 0.8592], ["Al", 0.5928, 0.2469, 0.7138], ["O", 0.2709, 0.7074, 0.8456], ["O", 0.7149, 0.3047, 0.7431], ["Al", 0.3826, 0.4503, 0.8807], ["In", 0.5635, 0.1121, 0.7705], ["O", 0.3863, 0.5496, 0.802], ["Al", 0.476, 0.3603, 0.6623], ["Al", 0.3277, 0.52, 0.6589], ["O", 0.7788, 0.63, 0.7501], ["In", 0.7146, 0.8685, 0.885], ["O", 0.686, 0.4662, 0.8612], ["Al", 0.9403, 0.9861, 0.7021], ["Al", 0.1777, 0.0993, 0.6648], ["In", 0.3721, 0.6277, 0.7629], ["Al", 0.6165, 0.8683, 0.719], ["O", 0.9347, 0.8295, 0.6892], ["O", 0.6443, 0.0168, 0.7428], ["O", 0.5526, 0.3662, 0.6975], ["O", 0.1546, 0.3145, 0.9589], ["O", 0.4184, 0.4492, 0.7469], ["In", 0.3235, 0.3044, 0.9363], ["O", 0.8305, 0.1494, 0.6409], ["O", 0.2151, 0.3761, 0.865], ["In", 0.6522, 0.0111, 0.6639], ["O", 0.4639, 0.3548, 0.8977], ["In", 0.6779, 0.521, 0.9405], ["In", 0.8241, 0.1927, 0.7269], ["In", 0.3934, 0.3674, 0.7878], ["Al", 0.8468, 0.8514, 0.9401], ["Al", 0.9763, 0.7057, 0.6695], ["O", 0.4733, 0.9798, 0.6421], ["O", 0.0021, 0.5022, 0.9599], ["O", 0.8621, 0.6924, 0.6385], ["Al", 0.2677, 0.055, 0.7279], ["O", 0.6611, 0.2261, 0.9027], ["O", 0.8558, 0.9902, 0.9155], ["In", 0.0041, 0.3372, 0.8692], ["O", 0.1835, 0.3792, 0.639], ["O", 0.7527, 0.1748, 0.7975], ["O", 0.3485, 0.5052, 0.914], ["O", 0.1761, 0.0583, 0.8479], ["O", 0.6241, 0.7142, 0.6972], ["In", 0.1666, 0.4937, 0.9345], ["Al", 0.7744, 0.3952, 0.6657], ["O", 0.1381, 0.7781, 0.6469], ["O", 0.9761, 0.8274, 0.9161], ["Al", 0.3384, 0.9976, 0.9477]]}, "structure_after_r2scan": {"lattice_angstrom": [[9.567, 5.524, 0.0], [-9.567, 5.524, 0.0], [0.0, 0.0, 46.555]], "sites_fractional": [["Ga", 0.9893, 0.4913, 0.6052], ["Ga", 0.1573, 0.826, 0.6066], ["Ga", 0.0036, 0.0004, 0.6028], ["Ga", 0.1693, 0.338, 0.6], ["Ga", 0.3369, 0.6682, 0.6004], ["Ga", 0.3289, 0.1695, 0.6041], ["Ga", 0.5014, 0.5036, 0.6012], ["Ga", 0.6664, 0.8389, 0.6012], ["Ga", 0.4922, 0.9974, 0.6031], ["Ga", 0.6594, 0.3342, 0.6034], ["Ga", 0.8375, 0.6692, 0.5998], ["Ga", 0.831, 0.1631, 0.6014], ["N", 0.1609, 0.6608, 0.591], ["N", 0.3239, 0.9977, 0.5913], ["N", 0.1675, 0.1707, 0.5883], ["N", 0.3366, 0.5022, 0.5871], ["N", 0.5003, 0.838, 0.5873], ["N", 0.4953, 0.333, 0.5887], ["N", 0.6681, 0.6699, 0.5888], ["N", 0.8373, 0.0008, 0.588], ["N", 0.6623, 0.1669, 0.5902], ["N", 0.8292, 0.4966, 0.5889], ["N", 0.0038, 0.8345, 0.5879], ["N", 0.9974, 0.3325, 0.5889], ["Ga", 0.1648, 0.666, 0.5481], ["Ga", 0.3309, 0.9992, 0.5482], ["Ga", 0.167, 0.1669, 0.5468], ["Ga", 0.334, 0.5003, 0.5459], ["Ga", 0.5004, 0.8345, 0.5462], ["Ga", 0.499, 0.3328, 0.547], ["Ga", 0.6669, 0.6673, 0.5467], ["Ga", 0.8347, 0.0002, 0.5466], ["Ga", 0.6656, 0.1666, 0.5475], ["Ga", 0.8331, 0.4989, 0.547], ["Ga", 0.0019, 0.8343, 0.5467], ["Ga", 0.9995, 0.3338, 0.5469], ["N", 0.0, 0.5, 0.5331], ["N", 0.1667, 0.8333, 0.5331], ["N", 0.0, 0.0, 0.5331], ["N", 0.1667, 0.3333, 0.5331], ["N", 0.3333, 0.6667, 0.5331], ["N", 0.3333, 0.1667, 0.5331], ["N", 0.5, 0.5, 0.5331], ["N", 0.6667, 0.8333, 0.5331], ["N", 0.5, 0.0, 0.5331], ["N", 0.6667, 0.3333, 0.5331], ["N", 0.8333, 0.6667, 0.5331], ["N", 0.8333, 0.1667, 0.5331], ["Ga", 0.0, 0.5, 0.4911], ["Ga", 0.1667, 0.8333, 0.4911], ["Ga", 0.0, 0.0, 0.4911], ["Ga", 0.1667, 0.3333, 0.4911], ["Ga", 0.3333, 0.6667, 0.4911], ["Ga", 0.3333, 0.1667, 0.4911], ["Ga", 0.5, 0.5, 0.4911], ["Ga", 0.6667, 0.8333, 0.4911], ["Ga", 0.5, 0.0, 0.4911], ["Ga", 0.6667, 0.3333, 0.4911], ["Ga", 0.8333, 0.6667, 0.4911], ["Ga", 0.8333, 0.1667, 0.4911], ["N", 0.1667, 0.6667, 0.4774], ["N", 0.3333, 1.0, 0.4774], ["N", 0.1667, 0.1667, 0.4774], ["N", 0.3333, 0.5, 0.4774], ["N", 0.5, 0.8333, 0.4774], ["N", 0.5, 0.3333, 0.4774], ["N", 0.6667, 0.6667, 0.4774], ["N", 0.8333, 1.0, 0.4774], ["N", 0.6667, 0.1667, 0.4774], ["N", 0.8333, 0.5, 0.4774], ["N", 0.0, 0.8333, 0.4774], ["N", 1.0, 0.3333, 0.4774], ["Ga", 0.1667, 0.6667, 0.4353], ["Ga", 0.3333, 1.0, 0.4353], ["Ga", 0.1667, 0.1667, 0.4353], ["Ga", 0.3333, 0.5, 0.4353], ["Ga", 0.5, 0.8333, 0.4353], ["Ga", 0.5, 0.3333, 0.4353], ["Ga", 0.6667, 0.6667, 0.4353], ["Ga", 0.8333, 1.0, 0.4353], ["Ga", 0.6667, 0.1667, 0.4353], ["Ga", 0.8333, 0.5, 0.4353], ["Ga", 0.0, 0.8333, 0.4353], ["Ga", 1.0, 0.3333, 0.4353], ["N", 0.0, 0.5, 0.4216], ["N", 0.1667, 0.8333, 0.4216], ["N", 0.0, 0.0, 0.4216], ["N", 0.1667, 0.3333, 0.4216], ["N", 0.3333, 0.6667, 0.4216], ["N", 0.3333, 0.1667, 0.4216], ["N", 0.5, 0.5, 0.4216], ["N", 0.6667, 0.8333, 0.4216], ["N", 0.5, 0.0, 0.4216], ["N", 0.6667, 0.3333, 0.4216], ["N", 0.8333, 0.6667, 0.4216], ["N", 0.8333, 0.1667, 0.4216], ["Ga", 0.0, 0.5, 0.3795], ["Ga", 0.1667, 0.8333, 0.3795], ["Ga", 0.0, 0.0, 0.3795], ["Ga", 0.1667, 0.3333, 0.3795], ["Ga", 0.3333, 0.6667, 0.3795], ["Ga", 0.3333, 0.1667, 0.3795], ["Ga", 0.5, 0.5, 0.3795], ["Ga", 0.6667, 0.8333, 0.3795], ["Ga", 0.5, 0.0, 0.3795], ["Ga", 0.6667, 0.3333, 0.3795], ["Ga", 0.8333, 0.6667, 0.3795], ["Ga", 0.8333, 0.1667, 0.3795], ["N", 0.1667, 0.6667, 0.3658], ["N", 0.3333, 1.0, 0.3658], ["N", 0.1667, 0.1667, 0.3658], ["N", 0.3333, 0.5, 0.3658], ["N", 0.5, 0.8333, 0.3658], ["N", 0.5, 0.3333, 0.3658], ["N", 0.6667, 0.6667, 0.3658], ["N", 0.8333, 1.0, 0.3658], ["N", 0.6667, 0.1667, 0.3658], ["N", 0.8333, 0.5, 0.3658], ["N", 0.0, 0.8333, 0.3658], ["N", 1.0, 0.3333, 0.3658], ["H", 0.3333, 1.0, 0.3439], ["H", 0.1667, 0.1667, 0.3439], ["H", 0.3333, 0.5, 0.3439], ["H", 0.5, 0.8333, 0.3439], ["H", 0.6667, 0.6667, 0.3439], ["H", 0.6667, 0.1667, 0.3439], ["H", 0.8333, 0.5, 0.3439], ["H", 0.0, 0.8333, 0.3439], ["H", 1.0, 0.3333, 0.3439], ["Ga", 0.0005, 0.4992, 0.0004], ["Ga", 0.1698, 0.8354, 0.0017], ["Ga", 0.0006, 0.0011, 0.9997], ["Ga", 0.1651, 0.3308, 0.9996], ["Ga", 0.3332, 0.6661, 0.0002], ["Ga", 0.3351, 0.1644, 0.0009], ["Ga", 0.4991, 0.4978, 0.001], ["Ga", 0.6708, 0.8333, 0.0002], ["Ga", 0.5034, 0.9998, 0.9984], ["Ga", 0.6677, 0.3328, 0.0005], ["Ga", 0.8365, 0.6707, 0.002], ["Ga", 0.8361, 0.1646, 0.9985], ["N", 0.1669, 0.6662, 0.0139], ["N", 0.3372, 0.0003, 0.0146], ["N", 0.1684, 0.1666, 0.0135], ["N", 0.3321, 0.4973, 0.0137], ["N", 0.5022, 0.8325, 0.0131], ["N", 0.5008, 0.3322, 0.014], ["N", 0.6659, 0.6638, 0.0144], ["N", 0.8342, 0.0003, 0.0142], ["N", 0.6702, 0.1666, 0.0129], ["N", 0.8354, 0.5017, 0.014], ["N", 0.0033, 0.8369, 0.0144], ["N", 0.0009, 0.3331, 0.0136], ["Ga", 0.1667, 0.6664, 0.0558], ["Ga", 0.3345, 0.0003, 0.056], ["Ga", 0.1667, 0.1667, 0.0555], ["Ga", 0.3328, 0.4993, 0.0556], ["Ga", 0.5005, 0.8337, 0.0552], ["Ga", 0.5002, 0.3332, 0.0559], ["Ga", 0.6663, 0.6664, 0.056], ["Ga", 0.8333, 0.0004, 0.0556], ["Ga", 0.6673, 0.1661, 0.055], ["Ga", 0.8337, 0.5001, 0.0558], ["Ga", 0.0007, 0.8345, 0.0561], ["Ga", 0.9999, 0.3329, 0.0554], ["N", 0.0, 0.5, 0.0695], ["N", 0.1667, 0.8333, 0.0695], ["N", 0.0, 0.0, 0.0695], ["N", 0.1667, 0.3333, 0.0695], ["N", 0.3333, 0.6667, 0.0695], ["N", 0.3333, 0.1667, 0.0695], ["N", 0.5, 0.5, 0.0695], ["N", 0.6667, 0.8333, 0.0695], ["N", 0.5, 0.0, 0.0695], ["N", 0.6667, 0.3333, 0.0695], ["N", 0.8333, 0.6667, 0.0695], ["N", 0.8333, 0.1667, 0.0695], ["Ga", 0.0, 0.5, 0.1116], ["Ga", 0.1667, 0.8333, 0.1116], ["Ga", 0.0, 0.0, 0.1116], ["Ga", 0.1667, 0.3333, 0.1116], ["Ga", 0.3333, 0.6667, 0.1116], ["Ga", 0.3333, 0.1667, 0.1116], ["Ga", 0.5, 0.5, 0.1116], ["Ga", 0.6667, 0.8333, 0.1116], ["Ga", 0.5, 0.0, 0.1116], ["Ga", 0.6667, 0.3333, 0.1116], ["Ga", 0.8333, 0.6667, 0.1116], ["Ga", 0.8333, 0.1667, 0.1116], ["N", 0.1667, 0.6667, 0.1253], ["N", 0.3333, 1.0, 0.1253], ["N", 0.1667, 0.1667, 0.1253], ["N", 0.3333, 0.5, 0.1253], ["N", 0.5, 0.8333, 0.1253], ["N", 0.5, 0.3333, 0.1253], ["N", 0.6667, 0.6667, 0.1253], ["N", 0.8333, 1.0, 0.1253], ["N", 0.6667, 0.1667, 0.1253], ["N", 0.8333, 0.5, 0.1253], ["N", 0.0, 0.8333, 0.1253], ["N", 1.0, 0.3333, 0.1253], ["Ga", 0.1667, 0.6667, 0.1674], ["Ga", 0.3333, 1.0, 0.1674], ["Ga", 0.1667, 0.1667, 0.1674], ["Ga", 0.3333, 0.5, 0.1674], ["Ga", 0.5, 0.8333, 0.1674], ["Ga", 0.5, 0.3333, 0.1674], ["Ga", 0.6667, 0.6667, 0.1674], ["Ga", 0.8333, 1.0, 0.1674], ["Ga", 0.6667, 0.1667, 0.1674], ["Ga", 0.8333, 0.5, 0.1674], ["Ga", 0.0, 0.8333, 0.1674], ["Ga", 1.0, 0.3333, 0.1674], ["N", 0.0, 0.5, 0.1811], ["N", 0.1667, 0.8333, 0.1811], ["N", 0.0, 0.0, 0.1811], ["N", 0.1667, 0.3333, 0.1811], ["N", 0.3333, 0.6667, 0.1811], ["N", 0.3333, 0.1667, 0.1811], ["N", 0.5, 0.5, 0.1811], ["N", 0.6667, 0.8333, 0.1811], ["N", 0.5, 0.0, 0.1811], ["N", 0.6667, 0.3333, 0.1811], ["N", 0.8333, 0.6667, 0.1811], ["N", 0.8333, 0.1667, 0.1811], ["Ga", 0.0, 0.5, 0.2231], ["Ga", 0.1667, 0.8333, 0.2231], ["Ga", 0.0, 0.0, 0.2231], ["Ga", 0.1667, 0.3333, 0.2231], ["Ga", 0.3333, 0.6667, 0.2231], ["Ga", 0.3333, 0.1667, 0.2231], ["Ga", 0.5, 0.5, 0.2231], ["Ga", 0.6667, 0.8333, 0.2231], ["Ga", 0.5, 0.0, 0.2231], ["Ga", 0.6667, 0.3333, 0.2231], ["Ga", 0.8333, 0.6667, 0.2231], ["Ga", 0.8333, 0.1667, 0.2231], ["N", 0.1667, 0.6667, 0.2369], ["N", 0.3333, 1.0, 0.2369], ["N", 0.1667, 0.1667, 0.2369], ["N", 0.3333, 0.5, 0.2369], ["N", 0.5, 0.8333, 0.2369], ["N", 0.5, 0.3333, 0.2369], ["N", 0.6667, 0.6667, 0.2369], ["N", 0.8333, 1.0, 0.2369], ["N", 0.6667, 0.1667, 0.2369], ["N", 0.8333, 0.5, 0.2369], ["N", 0.0, 0.8333, 0.2369], ["N", 1.0, 0.3333, 0.2369], ["H", 0.3333, 1.0, 0.2588], ["H", 0.1667, 0.1667, 0.2588], ["H", 0.3333, 0.5, 0.2588], ["H", 0.5, 0.8333, 0.2588], ["H", 0.6667, 0.6667, 0.2588], ["H", 0.6667, 0.1667, 0.2588], ["H", 0.8333, 0.5, 0.2588], ["H", 0.0, 0.8333, 0.2588], ["H", 1.0, 0.3333, 0.2588], ["In", 0.3808, 0.1318, 0.8264], ["In", 0.1075, 0.5752, 0.8128], ["Al", 0.5834, 0.3043, 0.8815], ["O", 0.8224, 0.8014, 0.8552], ["O", 0.0703, 0.3603, 0.8129], ["O", 0.7893, 0.999, 0.7003], ["O", 0.4504, 0.1172, 0.7323], ["O", 0.0774, 0.7656, 0.8035], ["O", 0.7036, 0.2252, 0.6867], ["O", 0.6785, 0.3513, 0.9611], ["O", 0.8584, 0.1759, 0.9591], ["O", 0.3365, 0.2081, 0.6445], ["O", 0.2626, 0.7077, 0.7809], ["Al", 0.2289, 0.8467, 0.7818], ["Al", 0.1163, 0.5371, 0.7092], ["Al", 0.5862, 0.5044, 0.8372], ["In", 0.005, 0.8665, 0.83], ["O", 0.9256, 0.9492, 0.7957], ["O", 0.2351, 0.5747, 0.6815], ["O", 0.4974, 0.1469, 0.8608], ["In", 0.6019, 0.5465, 0.7207], ["O", 0.3594, 0.41, 0.684], ["In", 0.1434, 0.2269, 0.8329], ["In", 0.0246, 0.6857, 0.9379], ["In", 0.5155, 0.0089, 0.8918], ["O", 0.849, 0.6932, 0.9621], ["O", 0.1825, 0.8495, 0.9619], ["O", 0.9468, 0.9439, 0.7393], ["In", 0.4582, 0.7167, 0.8334], ["O", 0.3796, 0.9947, 0.7957], ["O", 0.3243, 0.9901, 0.9097], ["O", 0.493, 0.4871, 0.9602], ["O", 0.6975, 0.6952, 0.9138], ["O", 0.6306, 0.3512, 0.6428], ["Al", 0.986, 0.1433, 0.9362], ["In", 0.7095, 0.7058, 0.6591], ["In", 0.3238, 0.7916, 0.6662], ["O", 0.053, 0.0043, 0.6396], ["O", 0.8351, 0.519, 0.9147], ["O", 0.007, 0.5089, 0.8551], ["O", 0.1922, 0.1758, 0.7938], ["In", 0.5033, 0.6947, 0.9373], ["O", 0.3261, 0.6486, 0.961], ["O", 0.9783, 0.0025, 0.9609], ["O", 0.9339, 0.4572, 0.7835], ["O", 0.5068, 0.5152, 0.6422], ["In", 0.8419, 0.6586, 0.8829], ["O", 0.0739, 0.1535, 0.6873], ["O", 0.683, 0.8571, 0.6403], ["O", 0.0772, 0.6744, 0.7047], ["O", 0.4225, 0.3409, 0.8321], ["Al", 0.9337, 0.2953, 0.7879], ["In", 0.7463, 0.4515, 0.7784], ["O", 0.9872, 0.3561, 0.7032], ["O", 0.0611, 0.7754, 0.8667], ["O", 0.5427, 0.283, 0.7876], ["O", 0.8244, 0.5476, 0.6844], ["O", 0.5302, 0.8398, 0.9062], ["O", 0.4853, 0.9994, 0.9598], ["O", 0.9301, 0.4343, 0.644], ["O", 0.2305, 0.0246, 0.6919], ["O", 0.2022, 0.497, 0.737], ["In", 0.982, 0.7631, 0.7304], ["O", 0.6233, 0.8308, 0.8047], ["O", 0.9329, 0.136, 0.8501], ["O", 0.1809, 0.8964, 0.7494], ["O", 0.4985, 0.871, 0.6944], ["O", 0.6831, 0.5757, 0.8048], ["In", 0.7617, 0.0207, 0.8231], ["In", 0.8134, 0.3132, 0.9356], ["In", 0.7346, 0.7639, 0.7801], ["In", 0.1434, 0.9908, 0.8942], ["O", 0.3359, 0.15, 0.9609], ["O", 0.6849, 0.8153, 0.9613], ["Al", 0.0458, 0.0822, 0.7665], ["In", 0.0042, 0.2935, 0.6621], ["In", 0.2303, 0.3335, 0.7196], ["O", 0.1418, 0.1592, 0.914], ["O", 0.9727, 0.2017, 0.7606], ["O", 0.6077, 0.9337, 0.8555], ["Al", 0.1378, 0.6678, 0.8716], ["O", 0.5828, 0.7411, 0.748], ["O", 0.9886, 0.3082, 0.9137], ["O", 0.2014, 0.1573, 0.7412], ["O", 0.148, 0.6414, 0.9082], ["O", 0.3788, 0.6717, 0.6383], ["O", 0.5126, 0.5884, 0.8587], ["Al", 0.596, 0.2433, 0.7135], ["O", 0.2716, 0.7021, 0.8458], ["O", 0.7194, 0.302, 0.7426], ["Al", 0.3832, 0.4501, 0.881], ["In", 0.5673, 0.1101, 0.7704], ["O", 0.3917, 0.5454, 0.8014], ["Al", 0.4781, 0.3574, 0.6619], ["Al", 0.3306, 0.517, 0.6586], ["O", 0.7824, 0.6276, 0.75], ["In", 0.7143, 0.8681, 0.885], ["O", 0.6842, 0.4633, 0.8612], ["Al", 0.9429, 0.9827, 0.7019], ["Al", 0.1795, 0.0965, 0.6647], ["In", 0.3755, 0.6231, 0.7624], ["Al", 0.6198, 0.8652, 0.719], ["O", 0.938, 0.8264, 0.6893], ["O", 0.6481, 0.0137, 0.743], ["O", 0.5545, 0.3612, 0.697], ["O", 0.1545, 0.3139, 0.9591], ["O", 0.4231, 0.4471, 0.7461], ["In", 0.3229, 0.3034, 0.9365], ["O", 0.8314, 0.1481, 0.641], ["O", 0.2158, 0.3719, 0.8653], ["In", 0.653, 0.0095, 0.664], ["O", 0.4634, 0.3538, 0.8978], ["In", 0.6776, 0.52, 0.9407], ["In", 0.8276, 0.189, 0.7267], ["In", 0.3939, 0.36, 0.7866], ["Al", 0.8465, 0.8505, 0.9403], ["Al", 0.977, 0.7018, 0.6694], ["O", 0.4734, 0.9769, 0.6423], ["O", 0.0016, 0.5016, 0.9599], ["O", 0.8613, 0.6874, 0.6388], ["Al", 0.2712, 0.0518, 0.7277], ["O", 0.66, 0.2246, 0.9029], ["O", 0.8561, 0.9893, 0.9155], ["In", 0.0055, 0.3329, 0.8698], ["O", 0.1863, 0.3759, 0.6391], ["O", 0.757, 0.1734, 0.7976], ["O", 0.3482, 0.5057, 0.914], ["O", 0.1757, 0.0541, 0.8483], ["O", 0.6296, 0.7128, 0.6974], ["In", 0.1663, 0.4929, 0.9349], ["Al", 0.7764, 0.3933, 0.6656], ["O", 0.1385, 0.7751, 0.647], ["O", 0.9748, 0.8258, 0.9159], ["Al", 0.3366, 0.9966, 0.9478]]}, "definitions": "The barrier for holes is the channel's valence edge less the insulator's, and that for electrons is the insulator's conduction edge less the channel's. By our own rule, the glass's valence edge passes over one filled level for every 20 anions, which in oxides usually puts it 0.2 to 0.7 eV under the highest, and with nitrogen can put it further. Its conduction edge passes over up to as many empty levels that are spread over fewer than ten atoms.", "run_times": ["r²SCAN and HSE06 on the channel's crystal (4 atoms): 11 s on 16 vCPUs (Intel Xeon).", "melt, quench and vibrations of the glass with PET-MAD, 6 runs (120 atoms): 2,015 to 5,563 s each on 4 vCPUs (AMD EPYC).", "r²SCAN relaxation of the glass in the DFT code, 6 runs (120 atoms): 135 to 402 s each on 16 vCPUs (Intel Xeon).", "levels of the glass in the DFT code, once with HSE06 and twice with dielectric-dependent PBE0, 6 runs (120 atoms): 400 to 632 s each on 16 vCPUs (Intel Xeon).", "melt and quench of the insulator on the channel with PET-MAD, 10 runs (302 atoms): 809 to 1,799 s each on 16 vCPUs (AMD EPYC, Intel Xeon).", "r²SCAN relaxation of the stack in the DFT code, 10 runs (392 atoms): 377 to 898 s each on 16 vCPUs (Intel Xeon)."]}